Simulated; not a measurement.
{"formula": "V2CS", "space_group": "R-3m", "property": "magnetic ground state among collinear orders", "method": {"name": "r²SCAN", "program": "dft", "known_error": "On metals of V to Ni other than oxides and halides in our tests, it told rightly whether a magnet has a net moment or is an antiferromagnet in 82 of 96, made strong magnets' net moments 14% too large on average, and gave moments to 13 of 22 that have no magnetic order. Its competing phases and elements may have used any of our builds. Put on one zero, their energies agreed within 0.13 meV per atom in nine of ten, but about one magnetic run in fifty ended in another state."}, "notes": ["The moments are spins alone, and a site's is that within a sphere whose radius is about 0.4 of its atom's shortest bond.", "Plain r²SCAN's moments in the antiferromagnetic metals that we tested were about right where the measured ones are large, but 1 to 2 μB too high where those are about 2 μB or less. Plain r²SCAN also gives moments, small or large, to many metals that have no magnetic order."], "caution": "Some of these results are doubtful; see the notes after them.", "values": {"magnetic_order": "antiferromagnetic", "kind_of_order_is_decided_in_this_method": true, "net_moment_μB_per_formula_unit": 0.0, "site_moments_μB": {"V": [0.74, -0.74]}, "list_of_orders": [{"order": "the ground state's order (spins opposed in all of the V–V pairs at 2.66 Å)", "energy_meV_per_magnetic_atom": -16.9}, {"order": "no moments", "energy_meV_per_magnetic_atom": 0}]}, "structure": {"cell": {"a": 3.116, "c": 16.482}, "sites": [["V", "6c", 0, 0, 0.2729], ["C", "3a", 0, 0, 0], ["S", "3b", 0, 0, 0.5]], "relaxed_in": "r²SCAN", "starting_structure": "a calculated one from the Alexandria database"}, "ground_state": {"method": "r²SCAN", "program": "dft", "energy_above_hull_meV_per_atom": 170}, "notes_on_the_results": {"notes": ["By their coarse meshes of k-points, the list's energies can be several meV off.", "Spins are opposed in all of the V–V pairs at 2.68 Å and in none at 3.12 Å. The spins form (001) layers 2.0 to 3.5 Å apart, two up and two down. The pairs that S bridges at over 140° are V–S–V at 5.02 Å (180°), all parallel.", "This is the lowest state found from ten collinear starts. The list's distances and energies, per V, are from rougher runs with fewer k-points, on the structure relaxed from parallel spins. With the two compared states relaxed and with the full k-points, this state lies 19.9 meV per V below the state without moments."]}}